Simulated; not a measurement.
{"formula": "Mo2O5", "space_group": "I-4", "property": "orbital make-up of the electronic states", "method": {"name": "r²SCAN+U (U = 2.7 eV on Mo), with Löwdin's projections of the states", "program": "our DFT code", "known_error": "In our tests on eleven compounds of Cr to Ni, VASP's U, which acts on other orbitals than our DFT code's, gave the d states 1 to 9 points more of the valence edge, in one made the lowest empty state another band's, and moved the d states' centre up by up to 0.4 eV and the anion's p down by up to 0.6 in the five where those were compared, while another choice of orbitals often changes a share by 10 to 60% of itself."}, "notes": ["Our DFT code projects the states on free atoms' orbitals, made orthogonal by Löwdin's method, and our own script averages over energy, so counts and shares are approximate.", "A shell's centre is the mean energy of the middle 80% of its filled states, over all its element's atoms, and its marks are the means around their 10% and 90% points. Its count includes its share of the bonds, so a formally empty shell has one too.", "What a shell has below the lowest energy that is counted, as in the 2s bands of N, O and F, is left out, so its count can be short.", "Energies are from the Fermi level, and states are counted down to −12 eV. A shell may have gaps between its marks, so its centre is a mean and needn't be a level. Weight in a distant band can pull a mark far out, and the centre too.", "The U lowers the filled states of the shell that it acts on and raises the empty ones, so these figures depend on its size.", "Densities of states are of both spins, and are converged to about 5%, except beside narrow peaks and in dips. Those at the Fermi level are averaged over about 0.1 eV, so beside a steep edge they take in its tail.", "The rest of the states lies in shells that aren't named, such as most elements' outer s, or in no orbital, as between the atoms. Most metals' empty p shells aren't projected on, so their neighbours' counts and shares take in part of that weight.", "The remaining notes are on the crystal's structure and ground state.", "r²SCAN+U can choose the wrong magnetic order, or give one to a crystal that really has none."], "caution": "The crystal's structure or ground state is in some doubt; see the notes after the results.", "structure": {"cell": {"a": 15.619, "c": 3.875}, "sites": [["Mo", "2a", 0, 0, 0], ["Mo", "2c", 0, 0.5, 0.25], ["Mo", "8g", 0.0854, 0.2273, -0.0014], ["Mo", "8g", 0.1374, 0.6818, 0.9986], ["O", "2b", 0, 0, 0.5], ["O", "8g", 0.0207, 0.7215, -0.0011], ["O", "8g", 0.0563, 0.1193, 0.0004], ["O", "8g", 0.0593, 0.4259, 0.4979], ["O", "8g", 0.108, 0.2538, 0.4994], ["O", "8g", 0.1545, 0.654, 0.5006], ["O", "8g", 0.1812, 0.7836, 1.002]], "relaxed_in": "r²SCAN+U (U = 2.7 eV on Mo)", "starting_structure": "a calculated one from the Open Quantum Materials Database"}, "values": {"filled_shells": {"Mo 4d": {"electrons_per_atom": 3.5, "centre_eV": -5.35, "lower_mark_eV": -7.6, "upper_mark_eV": -0.9}, "O 2p": {"electrons_per_atom": 4.8, "centre_eV": -4.73, "lower_mark_eV": -7.3, "upper_mark_eV": -2.7}}, "states_at_the_fermi_level_per_eV_per_atom": 0.014, "mean_states_per_eV_per_atom_in_ranges_from_the_fermi_level": {"−1.5 to 0 eV": 0.17, "−0.3 to 0 eV": 0.035, "0 to 0.3 eV": 0.015, "0 to 1.5 eV": 0.25}, "shares_at_the_fermi_level_percent": {"Mo 4d": 56, "O 2p": 41, "the rest": 3}, "states_at_the_fermi_level_per_eV_per_atom_of_its_element": {"Mo 4d": 0.028, "O 2p": 0.008}}, "ground_state": {"method": "r²SCAN+U", "program": "our DFT code", "energy_above_hull_meV_per_atom": 56, "magnetic_order": "ferrimagnetic", "kind_of_order_is_decided_in_this_method": false}, "notes_on_the_results": {"notes": ["Within 1.5 eV of the Fermi level the density of states, per eV and atom and averaged over about 0.1 eV, is highest (0.64) at +1.45 eV. Within 1.5 eV of the Fermi level it is lowest (0.014) at the Fermi level.", "The remaining notes are on the crystal's structure and ground state.", "Another structure of this formula, one from the Materials Project in space group Pmmn, lies 6 meV per atom below the crystal.", "The magnetic order is undecided, since the runs disagree on how the lowest states rank.", "The electrons with a U may settle in several states, and this is the lowest that a search found in this cell.", "A U works against bonds between atoms of Mo or W, and favours moments in their place. In this crystal, atoms of Mo or W have moments, and their polyhedra share edges or faces. Not all such neighbours really bond. But if these do, their moments, their couplings and the gap may be false, and a form with shorter bonds may be more stable. An oxide may also seem much more stable than it is: of 36 with such moments, the U lowered the energy above the hull in 28, and by over 100 meV per atom in 11.", "The crystal comes out as a metal with its U, which suits insulators: a U favours moments, and an order of charges or orbitals that would open a gap can be missed."]}, "run_times": {"this_property": ["Our DFT code, r²SCAN+U single point with density of states (35 atoms, 10×10×10 k-mesh, 18×18×18 k-mesh for the density of states, spin-polarised): 15 min on 32 vCPUs (AMD EPYC)."]}}